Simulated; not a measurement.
{"formula": "CaAl2SiO6", "space_group": "Cc", "property": "point defect", "of": {"defect": "F on O's site", "site": ["O", "4a", 0.3719, 0.2226, 0.0802]}, "method": {"name": "HSE06 supercell at one k-point, with the atoms held where r²SCAN left them after a search in PBEsol, and corrected for its size", "program": "VASP 6.6.1, with our DFT code for the band gap and the permittivities, and pydefect 0.10.1 for the correction"}, "notes": ["Only the nearest neighbours are listed, so longer bonds may be left out.", "The remaining notes are on the crystal's structure and ground state.", "The gap in r²SCAN is typically 20 to 30% too narrow, by our tests."], "caution": "Some of these results are doubtful; see the notes after them.", "values": {"host_band_gap_eV": 6.64, "stable_charges": [1, -1], "transition_levels": [{"charges": "+1/-1", "above_valence_band_eV": 5.5, "below_conduction_band_eV": 1.14}]}, "structure": {"cell": {"a": 9.631, "b": 8.631, "c": 5.268, "beta": 105.91}, "sites": [["Ca", "4a", 0, 0.1866, 0], ["Al", "4a", 0.0081, 0.4107, 0.5208], ["Al", "4a", 0.2972, 0.402, 0.9695], ["Si", "4a", 0.2223, 0.0963, 0.5418], ["O", "4a", 0.1065, 0.4266, 0.8833], ["O", "4a", 0.1402, 0.2576, 0.4626], ["O", "4a", 0.1626, 0.0111, 0.7714], ["O", "4a", 0.3737, 0.4742, 0.7329], ["O", "4a", 0.3719, 0.2226, 0.0802], ["O", "4a", 0.3973, 0.0898, 0.634]], "relaxed_in": "r²SCAN", "starting_structure": "a calculated one from the Materials Project"}, "ground_state": {"method": "r²SCAN", "program": "our DFT code", "energy_above_hull_meV_per_atom": 56, "magnetic_order": "none"}, "notes_on_the_results": {"notes": ["Charges from +1 to −1 were calculated, in a supercell of 80 atoms whose images lie 9.6 Å apart. There, at one mean-value k-point, away from Γ, VASP relaxed 13 defect structures with PBEsol, and then, with r²SCAN, the best at each charge that the defect held. A relaxation stops, often at its first step in the second functional, once it is predicted to gain under 4 meV more in the first or 8 meV in the second, and that gain is counted. One that runs out of steps may have up to 50 meV left. The size correction (after Kumagai and Oba) uses a static permittivity of 8.5 to 9.5 by axis. Of three sites it is on the one that is lowest at a charge of +1, by 0.72 and 1.42 eV in PBEsol. Its other charges were started only there, and on another site its levels may differ. Of the six sites that O has, only three were calculated.", "VASP then ran HSE06 on three of the defect's structures and on the perfect cell, with the atoms held. Those are the states that were stable in r²SCAN or might become so, and the hybrid hasn't tested any other charge. The valence-band top is the perfect cell's highest level, moved by r²SCAN's step from its k-point to the true top, and the gap of 6.6 eV is HSE06's by our DFT code.", "As the Fermi level rises through the gap, the defect's charge goes from +1 to −1. (+1/−1) lies 5.50 eV above the valence-band top and 1.14 eV below the conduction-band bottom. It takes more than one electron at once (negative U), and there the charge 0 lies 0.92 eV higher.", "Counting from the valence-band top, the study from r²SCAN's energies, in the same gap, has (+1/0) at 5.54 eV; (0/−1) at 5.55 eV. That study's energy at a charge of 0 isn't plain r²SCAN's, whose self-interaction tends to spread a carrier. The trapped electron's energy is taken from its orbital, as calculated in the same structure without that carrier. Not all of that study's levels are settled.", "At a charge of +1, it has 2 Al at 1.80 to 2.08 Å and 1 Ca at 2.48 Å, where O had 2 Al at 1.74 to 1.83 Å and 1 Ca at 2.35 Å. At a charge of −1, it has 2 Al at 1.85 to 1.98 Å and 1 Ca at 2.17 Å, where O had 2 Al at 1.74 to 1.83 Å and 1 Ca at 2.35 Å, and lies 0.5 Å off the site, and one Si atom has moved 0.9 Å towards the defect's site.", "With self-interaction taken out, the study in r²SCAN traps an electron 1.10 eV from the conduction-band bottom, at a charge of 0. Methods can differ by half an eV or more on such a carrier, even on one structure.", "HSE06 often makes so wide a gap too narrow, by a few tenths of an eV or, in the widest, by over 2 eV, so levels may lie further from one edge or both than is given, and one just inside the true gap may be missed.", "The remaining notes are on the crystal's structure and ground state.", "Another structure of this formula, one from the Materials Project in space group C2, lies 36 meV per atom below the crystal."], "on_the_method": {"known_error": "Twenty donors' levels were 0.13 eV from measured ones on average, but the eight deeper than 0.1 eV were 0.3 off and the worst 1.2."}}, "run_times": {"this_property": ["Our DFT code, r²SCAN single point (20 atoms, 45 k-points): 17 s on 4 vCPUs (Intel Xeon).", "Our DFT code, HSE06 single point with band energies (20 atoms, 30 k-points, bands at 1 k-point): 30 s on 16 vCPUs (AMD EPYC).", "Our DFT code, r²SCAN single point with band energies (20 atoms, 90 k-points, bands at 4 k-points): 17 s on 4 vCPUs (Intel Xeon).", "Our DFT code, r²SCAN DFPT Γ-point phonons, permittivity and Born charges with their ground state (20 atoms, 45 k-points, further k-points of its own for the field's response): 30 s on 16 vCPUs (AMD EPYC).", "pydefect, finite-size charge corrections, 17 runs: 1 to 3 s each on 4 vCPUs, summing to 36 s.", "Its runs, timed or not, include those on the perfect crystal, and the semilocal search for the defect's structures."]}}